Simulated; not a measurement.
{"formula": "Sr2Sb", "space_group": "I4/mmm", "property": "surface energy and work function", "of": {"face": "(1 0 3)", "terminations": ["Sr, with Sr at 0.13 Å and Sb at 1.55 Å beneath it as cut", "Sr, with Sb at 1.42 Å beneath it as cut"]}, "method": {"name": "r²SCAN+rVV10 on a slab", "program": "dft", "known_error": "In our r²SCAN tests, work functions were 0.2 eV too low on average and up to 0.7 (37 faces of 16 crystals), and five elements' mean surface energies within 21% of measurement; compounds' are untested."}, "notes": ["The surface stress is rough: in our test on one face of a metal, it went from 0.8 to 1.9 N/m with the mesh and the thickness.", "The cut parts a slightly buckled plane of atoms, and a face that ends in the whole plane can have very different values.", "The cut breaks 17.2 Sr–Sr (3.54 to 4.03 Å) and 13.7 Sr–Sb (3.46 to 3.62 Å) bonds per nm², for the two new faces together.", "The slab's two sides differ, so its energy and stress are their means, and any pair of numbers is in the order of the terminations.", "The slab is bare and stoichiometric. A learned potential (PET-OMat) chose its cut and starting positions, from which r²SCAN+rVV10 relaxed it, with its middle held. A reconstruction may have been missed, and no other thickness was tried.", "The values leave out spin–orbit coupling."], "values": {"mean_surface_energy_J_per_m2": 0.71, "work_function_eV": [2.79, 1.95], "mean_tensile_surface_stress_averaged_over_directions_N_per_m": 0.6, "outer_atoms_move_out_from_slab_middle_A": [{"Sr": 0.54}, {"Sr": -0.65}]}, "structure": {"cell": {"a": 5.008, "c": 17.744}, "sites": [["Sr", "4c", 0, 0.5, 0], ["Sr", "4e", 0, 0, 0.1779], ["Sb", "4e", 0, 0, 0.3652]], "relaxed_in": "r²SCAN+rVV10", "starting_structure": "a calculated one from the Materials Project", "slab": {"atoms": 24, "thickness_A": 15.3, "surface_cell": {"a": 5.01, "b": 11.89, "gamma": 102.2}}}, "ground_state": {"method": "r²SCAN+rVV10", "program": "dft", "energy_above_hull_meV_per_atom": 30, "magnetic_order": "none"}, "notes_on_the_results": {"notes": ["Another cut of this face gives 0.7 J/m²."]}, "run_times": {"this_property": ["The learned potential PET-OMat, first guess at the structure, which DFT may not use (6 atoms): 8 s on 4 vCPUs (Intel Xeon).", "The learned potential PET-OMat, screening and relaxations of candidate slabs, 4 runs (at most 112 atoms): from 23 s (1 face) to 1.9 min (12 faces) on 16 vCPUs, summing to 3.9 min.", "r²SCAN+rVV10 relaxation in a fixed cell, 5 runs (cell with vacuum): from 12 s (12 atoms, 64 k-points, 4 steps) to 2.0 min (48 atoms, 16 k-points, 5 steps) on 16 vCPUs (AMD EPYC), summing to 6.6 min.", "r²SCAN+rVV10 single point, 6 runs: from 12 s (12 atoms, 121 k-points, cell with vacuum) to 2.2 min (24 atoms, 55 k-points, cell with vacuum) on 16 vCPUs (AMD EPYC), summing to 6.0 min.", "r²SCAN+rVV10 single point, 4 runs: from 39 s (6 atoms, 968 k-points) to 2.1 min (6 atoms, 924 k-points) on 4 vCPUs, summing to 5.2 min.", "Together these used 4.7 vCPU-hours.", "These runs were for 5 cuts of its faces together."]}}